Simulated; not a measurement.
{"formula": "MnPtGa", "space_group": "P6_3/mmc", "property": "relaxed structure and ground state", "method": {"name": "rev-vdW-DF2", "program": "VASP 6.6.1", "in_general": "The crystal is relaxed with density functional theory in VASP, a plane-wave PAW code, using rev-vdW-DF2, a nonlocal van der Waals functional, with spin. DFT starts from a learned potential's guess (PET-MAD or PET-OMat) where that lies near the starting structure, and from the starting structure too where the guess goes far. A few collinear magnetic orders are tried wherever a moment survives, and the relaxation keeps the starting symmetry unless such an order lowers it. All this is at 0 K, for perfectly ordered crystals, without zero-point energy, spin–orbit coupling or a Hubbard U. VASP gives the energies, forces and stresses, and our own optimiser moves the atoms and the cell, with the stress corrected for the finite cutoff.", "caveats": ["This functional's exchange is a GGA's, which makes a magnetic insulator's gap far too narrow, or closes it. In our test rev-vdW-DF2 gave NiCl₂ 1.0 eV, where HSE06 gave 4.2."]}, "notes": ["This functional's exchange is a GGA's, which makes a magnetic insulator's gap far too narrow, or closes it. In our test rev-vdW-DF2 gave NiCl₂ 1.0 eV, where HSE06 gave 4.2."], "structure": {"cell": {"a": 4.325, "c": 5.476}, "sites": [["Mn", "2a", 0, 0, 0], ["Pt", "2c", "1/3", "2/3", 0.25], ["Ga", "2d", "1/3", "2/3", 0.75]], "relaxed_in": "rev-vdW-DF2", "starting_structure": "a measured one from the Crystallography Open Database", "before_relaxation": {"space_group": "P6_3/mmc", "cell": {"a": 4.328, "c": 5.576}, "sites": [["Mn", "2a", 0, 0, 0], ["Pt", "2c", "1/3", "2/3", 0.25], ["Ga", "2d", "1/3", "2/3", 0.75]]}}, "values": {"volume_Å3_per_atom": 14.78, "density_g_per_cm3": 11.97, "formation_energy_eV_per_atom": -0.411, "band_gap_eV": 0.0, "magnetic_order": "antiferromagnetic", "net_spin_moment_μB_per_formula_unit": 0.0, "largest_atomic_spin_moment_μB": 3.52}, "measured": ["Measured at an unlisted temperature: a = 4.328 Å and c = 5.576 Å (Journal of the Less-Common Metals 99, 125, 1984; COD 1523336). The relaxed volume is 1.9% smaller."], "notes_on_the_results": {"notes": ["Relaxed MnPtGa: space group P6_3/mmc, 6 atoms in the primitive cell, 14.78 Å³ per atom, 11.97 g/cm³", "Neighbours: Mn has 2 Mn at 2.74 Å, 6 Pt at 2.85 Å and 6 Ga at 2.85 Å. Pt has 5 Ga (3 at 2.50 and 2 at 2.74 Å) and 6 Mn at 2.85 Å. Ga has 5 Pt (3 at 2.50 and 2 at 2.74 Å) and 6 Mn at 2.85 Å. The shortest Pt–Pt distance is 3.71 Å and Ga–Ga 3.71 Å.", "Formation energy: −0.411 eV per atom, from antiferromagnetic γ-Mn (space group I4/mmm, not its usual form), fcc Pt (space group Fm-3m) and α-Ga (space group Cmce).", "Magnetism: antiferromagnetic, with no net moment. Spins are opposed in half of the Mn–Mn pairs at 2.74 Å. The spins form (001) layers 2.7 Å apart, two up and two down. The moments within atomic spheres, whose radii are about 0.4 of each atom's shortest bond and so grow with it, are Mn ±3.52; Pt ±0.10 and 0.00; Ga ±0.05 and 0.00 μB.", "This is the lowest state found from seven collinear starts. On the structure relaxed from parallel spins, rougher runs with fewer k-points give the states these energies in meV per Mn, by the share of Mn–Mn pairs that are opposed: this order (half at 2.70 Å and none at 4.33 Å), −3.7; parallel, 0; all at 2.70 Å and none at 4.33 Å, +5.9; none at 2.70 Å and 1/3 at 4.33 Å, +12.2. With each relaxed and with the full k-points, this state lies 15.9 meV per Mn below parallel spins. The list leaves out further states, from +49 up.", "This order ends lower than in the list, after a relaxation that strains the crystal by up to 1.3%.", "Band gap (rev-vdW-DF2): none, so it is a metal. The density of states at the Fermi level, averaged over about 0.1 eV, is 0.57 per eV per atom."]}, "run_times": {"this_calculation": ["VASP, rev-vdW-DF2 single point, 11 runs (spin-polarised): from 49 s (6 atoms, 100 k-points, light settings) to 5.2 min (12 atoms, 324 k-points) on 16 vCPUs, summing to 28 min.", "VASP, rev-vdW-DF2 single point (24 atoms, 96 k-points, spin-polarised, light settings): 8.4 min on 32 vCPUs (AMD EPYC).", "The learned potential PET-OMat, finite-difference Hessian to precondition DFT's relaxation, 5 runs: from 8 s to 15 s (both of those: 6 atoms) on 4 vCPUs (AMD EPYC), summing to 50 s.", "VASP, rev-vdW-DF2 relaxation, 5 runs (spin-polarised): from 3.1 min (6 atoms, 294 k-points, 3 steps) to 11 min (12 atoms, 120 k-points, 5 steps) on 16 vCPUs, summing to 30 min.", "VASP, rev-vdW-DF2 single point with band energies (12 atoms, 324 k-points, bands at 71 k-points, spin-polarised): 9.3 min on 16 vCPUs (Intel Xeon).", "Together these used 22 vCPU-hours."]}}